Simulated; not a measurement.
{"material": "amorphous In₅₆Al₃₉Si₅ oxide", "family": "amorphous oxide semiconductors", "design": {"base": "In", "second": "Al", "second_percent": 39, "third": "Si", "third_percent": 5, "fourth": null, "fourth_percent": 0}, "nominal_atomic_percent": {"Al": 15.45, "In": 22.18, "O": 60.4, "Si": 1.98}, "method": "One cell of this glass, which learned potentials quenched from the melt and DFT then relaxed. One cell's values scatter about the glass's. Springs kept the hot anions from pairing. So fast a quench leaves more disorder than a real glass has, and the composition may really crystallise or unmix. VASP then calculated the cells in r²SCAN+rVV10 at one k-point, without spin. A cell counts as relaxed if no force is over 0.15 eV/Å. A learned potential proposes how the ions follow a strain or a field, and directions in which it slides are pinned. That can leave one cell's modulus a fifth too high. The moduli are Voigt's averages, an upper bound. Neighbours are counted within 1.32 times the cation's usual distance to its three nearest anions, and their means are over the cations. The mean bond length averages each kind of bond's median. The formation energy is from the elements' crystals and molecules, whose runs had their own cutoff and k-meshes, with no correction. The electrons' responses are plain r²SCAN's. The spectrum is of independent electrons on a finer mesh, with the empty bands raised by HSE06's shift. Tauc's line is fitted where α is 30,000 to 200,000 per cm, and no gap is given where it ends well below the cells' lowest transitions. The index is at 633 nm, from ε∞ in a finite field, with that spectrum's dispersion.", "check_against_measurements": {"summary": "Against measurements on dense films and bulk glasses of oxides and oxynitrides, this method's mean error, and its root-mean-square error in a change, were: density 1% low and 5% (45 cases); Young's modulus 18% low and 21% (29 cases); index 1% high and 3% (34 cases); dielectric constant κ 3% low and 37% (76 cases); Tauc gap 13% low and 23% (31 cases, and 1 with no value). Over amorphous materials of all sorts, they were 1% high and 2% for 50 bond lengths, and 1% high and 13% for 53 coordination numbers. No formation energy or thermal conductivity was compared.", "properties": {"density": {"bar": "met", "least_change_taken_as_resolved": "12%"}, "Young's modulus": {"bar": "missed, with an error in a change of 21% (23% among films), against a bar of 11% and 64% for predicting no change", "least_change_taken_as_resolved": "26%"}, "refractive index": {"bar": "missed, with an error in a change of 4.1% among films, against a bar of 3.5% and 19% for predicting no change", "least_change_taken_as_resolved": "7%"}, "dielectric constant κ": {"bar": "missed, with an error in a change of 37% (45% among films), against a bar of 15% and 90% for predicting no change", "least_change_taken_as_resolved": "57%"}, "mean bond length": {"bar": "missed, with an error in a change of 2.7% among films, against a bar of 2% and 22% for predicting no change", "least_change_taken_as_resolved": "4%"}, "mean coordination number": {"bar": "missed, with an error in a change of 13% (15% among films), against a bar of 10% and 69% for predicting no change", "least_change_taken_as_resolved": "17%"}}}, "atoms_in_the_cell": {"Al": 16, "In": 22, "O": 61, "Si": 2}, "density_g_per_cm3": 5.212, "youngs_modulus_gpa": 107.004, "mean_coordination": 4.975, "mean_bond_length_angstrom": 2.006, "formation_energy_ev_per_atom": -2.409, "static_dielectric_constant": 11.235, "refractive_index": 1.885, "bulk_modulus_gpa": 98.979, "shear_modulus_gpa": 40.537, "electronic_dielectric_constant": 3.434, "hse06_gap_between_levels_at_gamma_ev": 3.072, "failures": [], "structure_from_the_learned_potential": {"cubic_cell_side_angstrom": 10.839, "positions_angstrom": {"Al": [[6.66, 3.482, 7.234], [4.001, 8.527, 2.588], [1.257, 2.064, 3.501], [10.616, 0.773, 7.692], [7.248, 9.246, 6.977], [3.868, 7.384, 7.189], [0.885, 9.536, 9.839], [8.154, 1.046, 6.029], [4.706, 1.972, 9.308], [10.839, 10.46, 4.836], [1.361, 2.62, 9.04], [8.917, 6.252, 2.7], [0.581, 5.833, 1.806], [1.914, 7.963, 4.849], [6.809, 7.918, 3.948], [5.195, 5.196, 5.254]], "In": [[2.32, 0.329, 0.886], [6.645, 2.87, 0.986], [8.727, 0.901, 2.516], [3.848, 4.606, 8.115], [5.944, 2.115, 4.144], [4.733, 6.996, 10.476], [4.885, 9.911, 5.458], [8.386, 6.43, 6.215], [9.717, 8.919, 1.648], [8.337, 0.895, 9.77], [9.414, 3.623, 4.182], [9.424, 3.899, 8.012], [7.682, 8.661, 9.807], [1.455, 6.051, 9.353], [5.586, 10.786, 0.843], [10.519, 8.251, 7.467], [2.946, 1.621, 6.324], [1.087, 4.802, 6.356], [5.637, 5.397, 2.374], [10.199, 3.556, 0.553], [3.013, 3.451, 0.622], [4.282, 9.846, 8.847]], "O": [[8.653, 2.175, 0.752], [2.454, 8.366, 3.291], [3.862, 9.933, 1.587], [1.351, 0.798, 4.75], [8.985, 7.338, 10.781], [10.518, 7.174, 2.411], [5.51, 3.403, 8.53], [5.85, 3.615, 5.682], [4.344, 0.983, 4.893], [8.024, 7.839, 2.712], [3.338, 5.425, 10.09], [5.38, 8.934, 3.689], [6.707, 6.52, 9.948], [7.596, 10.294, 8.469], [2.434, 10.314, 9.764], [10.261, 3.524, 6.08], [8.755, 4.628, 10.047], [0.676, 4.179, 8.492], [1.561, 3.656, 4.219], [1.781, 6.14, 4.712], [10.611, 10.119, 8.57], [9.855, 10.232, 3.378], [4.9, 5.998, 6.77], [6.559, 1.0, 2.33], [1.076, 2.502, 10.795], [8.33, 10.199, 0.538], [3.096, 2.929, 9.252], [8.106, 1.881, 4.464], [7.698, 5.557, 1.416], [3.223, 8.472, 5.951], [1.362, 1.462, 7.681], [7.829, 2.191, 7.306], [0.702, 7.909, 9.268], [6.095, 6.305, 4.219], [9.802, 0.344, 6.174], [6.376, 1.5, 10.187], [8.742, 5.581, 4.337], [4.364, 0.853, 7.918], [0.495, 8.872, 5.526], [5.663, 9.17, 10.35], [6.936, 10.664, 5.86], [10.07, 4.734, 2.334], [5.452, 8.861, 7.208], [8.409, 8.03, 7.798], [2.181, 5.199, 2.195], [4.094, 1.402, 0.117], [4.678, 7.141, 1.683], [6.669, 3.634, 2.945], [2.414, 1.961, 2.201], [4.028, 4.798, 3.968], [3.726, 7.849, 8.89], [2.922, 3.662, 6.483], [10.38, 6.247, 6.912], [0.495, 9.935, 0.669], [7.543, 8.193, 5.498], [2.406, 6.184, 7.45], [0.494, 5.354, 0.165], [4.99, 4.111, 0.849], [10.414, 2.174, 2.959], [9.949, 1.937, 8.874], [7.709, 4.879, 7.351]], "Si": [[2.436, 4.947, 3.78], [8.058, 5.974, 10.699]]}}, "structure_relaxed_by_dft": {"cubic_cell_side_angstrom": 10.832, "positions_angstrom": {"Al": [[6.659, 3.473, 7.234], [3.993, 8.532, 2.585], [1.262, 2.058, 3.5], [10.611, 0.779, 7.678], [7.231, 9.242, 6.968], [3.865, 7.39, 7.187], [0.88, 9.542, 9.833], [8.144, 1.042, 6.018], [4.71, 1.975, 9.302], [10.825, 10.444, 4.829], [1.371, 2.607, 9.034], [8.91, 6.242, 2.699], [0.577, 5.821, 1.809], [1.906, 7.962, 4.847], [6.797, 7.914, 3.946], [5.194, 5.185, 5.258]], "In": [[2.319, 0.354, 0.879], [6.645, 2.876, 0.974], [8.72, 0.907, 2.514], [3.851, 4.618, 8.126], [5.942, 2.11, 4.133], [4.728, 7.0, 10.475], [4.868, 9.915, 5.456], [8.369, 6.425, 6.209], [9.702, 8.911, 1.637], [8.329, 0.9, 9.747], [9.421, 3.618, 4.187], [9.431, 3.905, 8.013], [7.675, 8.653, 9.791], [1.448, 6.054, 9.352], [5.591, 10.775, 0.841], [10.499, 8.239, 7.474], [2.95, 1.639, 6.319], [1.089, 4.801, 6.359], [5.635, 5.397, 2.374], [10.204, 3.527, 0.562], [3.012, 3.469, 0.621], [4.272, 9.843, 8.844]], "O": [[8.646, 2.167, 0.748], [2.448, 8.363, 3.289], [3.853, 9.926, 1.568], [1.346, 0.786, 4.741], [8.981, 7.323, 10.767], [10.508, 7.168, 2.403], [5.514, 3.407, 8.533], [5.849, 3.604, 5.682], [4.336, 0.996, 4.888], [8.008, 7.826, 2.705], [3.327, 5.43, 10.104], [5.37, 8.933, 3.688], [6.696, 6.508, 9.943], [7.599, 10.289, 8.445], [2.427, 10.322, 9.748], [10.263, 3.508, 6.084], [8.751, 4.61, 10.04], [0.689, 4.168, 8.493], [1.553, 3.65, 4.226], [1.788, 6.139, 4.714], [10.6, 10.116, 8.557], [9.838, 10.217, 3.373], [4.899, 6.003, 6.767], [6.558, 0.993, 2.329], [1.085, 2.463, 10.788], [8.316, 10.182, 0.52], [3.103, 2.932, 9.246], [8.104, 1.886, 4.459], [7.697, 5.542, 1.416], [3.215, 8.478, 5.949], [1.37, 1.457, 7.669], [7.825, 2.178, 7.305], [0.693, 7.909, 9.278], [6.09, 6.302, 4.227], [9.792, 0.342, 6.163], [6.375, 1.501, 10.17], [8.742, 5.576, 4.34], [4.364, 0.854, 7.906], [0.489, 8.863, 5.527], [5.659, 9.156, 10.338], [6.918, 10.662, 5.843], [10.065, 4.723, 2.338], [5.44, 8.853, 7.207], [8.391, 8.017, 7.797], [2.181, 5.195, 2.2], [4.1, 1.403, 0.116], [4.673, 7.142, 1.691], [6.661, 3.632, 2.939], [2.433, 1.983, 2.209], [4.03, 4.786, 3.969], [3.713, 7.846, 8.89], [2.935, 3.678, 6.482], [10.363, 6.231, 6.929], [0.486, 9.94, 0.671], [7.54, 8.201, 5.49], [2.4, 6.195, 7.448], [0.506, 5.321, 0.169], [4.993, 4.123, 0.839], [10.417, 2.168, 2.94], [9.952, 1.938, 8.869], [7.71, 4.866, 7.345]], "Si": [[2.436, 4.939, 3.786], [8.051, 5.96, 10.688]]}}, "run_times": ["melt and quench on the learned potential PET-MAD-S 1.6 (with VASP's single points, to correct its pressure), 6 runs (101 atoms): 2,996 to 5,696 s each on 16 vCPUs (AMD EPYC, Intel Xeon).", "r²SCAN+rVV10 relaxation in VASP, 6 runs (101 atoms): 346 to 3,257 s each on 16 vCPUs (AMD EPYC, Intel Xeon).", "r²SCAN response to a field in VASP, 4 runs (101 atoms): 1,723 to 1,919 s each on 16 vCPUs (AMD EPYC).", "r²SCAN+rVV10 force constants in VASP, 4 runs (101 atoms): 924 to 1,236 s each on 16 vCPUs (AMD EPYC).", "r²SCAN+rVV10 elastic constants in VASP, 6 runs (101 atoms): 820 to 1,709 s each on 16 vCPUs (AMD EPYC, Intel Xeon).", "HSE06 levels in VASP, 4 runs (101 atoms): 230 to 309 s each on 16 vCPUs (AMD EPYC).", "r²SCAN optical spectrum in VASP, 4 runs (101 atoms): 1,351 to 1,667 s each on 16 vCPUs (AMD EPYC)."]}